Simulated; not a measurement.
{"material": "amorphous SiO₂/largely crystalline HfO₂ with an oxide layer of 50% Rb and 50% Ta", "family": "dipole layers between amorphous silica and largely crystalline hafnia", "design": {"dopant": "Rb", "codopant": "Ta", "share": 50}, "added_cations_1e14_per_cm2": {"Rb": 3.63, "Ta": 3.63}, "method": "Learned potentials made this structure. NEP89 quenched the two films, and PET-MAD relaxed them, and then, with every mass set to 25 u, melted the middle of the stack at 5000 K, held it at 3200 K for 4.5 ps, cooled it to 1400 K in 9 ps and then to 100 K, and relaxed it. r²SCAN at 500 eV (PAW, Γ point, dipole correction) then relaxed it for up to 12 steps, towards 0.12 eV/Å. Atoms tagged 0 stayed where the potentials put them, and those tagged 2 moved as one body. The undoped stacks' and crystalline oxides' values were calculated beforehand in the DFT code, with the same PAW files. A threshold shift is the vacuum step of a blank, which is the same stack with a layer of HfO₂, less this stack's.", "check_against_measurements": "This method missed its check: for six elements, differences between mean shifts were 0.32 V off, where 0.25 was allowed and predicting no change gives 0.44. That supports a large change's direction, and not its size. The other quantities are unchecked. No measured shift was compared for Rb.", "limits": "There is no silicon channel, gate metal or fixed charge, and the layer was put at the interface by hand. The potentials have no explicit long-range electrostatics. PET-MAD's energies favour large dipoles more than r²SCAN's do, so it probably exaggerates differences between layers. The slab's free faces can set its gap. The melt's height is fixed by an assumed volume for each oxide, which the added thickness mostly repeats.", "note": "This is one small glass. Its step scatters from glass to glass by 0.6 to 1.2 V, depending on the layer, so only the mean of many is a prediction. A state's shares are as the DFT code divides it among the atoms, and another division would give other shares.", "zero_of_the_shifts": "The blank only adds HfO₂ to HfO₂, which should shift nothing, yet its vacuum step lies 0.26 ± 0.05 V from that of the stack with no layer, for an unknown cause. So the zero of these shifts is unsure by about that much, and those from the blank were mostly more negative than the measured ones.", "threshold_shift_of_all_cells_V": {"mean": -1.18, "standard_error": 0.084, "cells": 128, "mean_from_the_stack_with_no_layer": -0.916}, "r2SCAN": {"vacuum_step_hafnia_less_silica_eV": 0.446, "slab_gap_eV": 3.587, "highest_filled_state_shares": {"O": 0.95, "Si": 0.0, "Hf": 0.03, "Rb": 0.01, "Ta": 0.02}, "lowest_empty_state_shares": {"O": 0.62, "Si": 0.37, "Hf": 0.0, "Rb": 0.01, "Ta": 0.0}, "threshold_shift_V": -2.064, "largest_force_left_eV_per_angstrom": 0.095, "dopants": {"Rb": {"effective_coordination_number": 6.8, "oxygen_bond_angstrom": 2.96, "share_of_its_oxygens_on_Si": 0.36, "share_of_its_oxygens_on_Hf": 0.48}, "Ta": {"effective_coordination_number": 4.78, "oxygen_bond_angstrom": 1.919, "share_of_its_oxygens_on_Si": 0.12, "share_of_its_oxygens_on_Hf": 0.59}}, "Si_O_Si_bridges": 47, "oxygens_on_one_Si": 2, "O_O_bonds": 0}, "structure_from_the_learned_potentials": {"cell_angstrom": [10.5, 10.5, 30.0], "elements": "O O O O O O Si Si O Si Si O Si Si O O O Si O O O O O Si O Si O O O O O O Si O O Si Si Si O Si O O O O Si O O O Si O O Si Si Si O Si O O O Si O Si O O O Si O O O Si O O O Hf O Hf O O Hf O O O O O Hf Hf O O O O O O Hf O Hf O O O O Hf O O O O O O Hf Hf Hf Hf O O Hf O O O Hf Hf O O O Hf O O O Hf Hf Hf O Hf O O O Hf Hf O O Hf O O O O O Hf O Rb O O O Ta Ta Rb O Rb O Rb O O Ta O Ta O O O", "tags": "01001011010111000000111110000110010111011001010100001110001000111111111121122112221212221211211211112221111212112222212221212222212112111211211111111111111111111111", "positions_angstrom": [[6.141, 8.973, 7.566], [10.195, 3.803, 12.009], [9.391, 1.949, 9.326], [10.166, 5.298, 6.52], [1.007, 7.678, 10.074], [6.963, 2.756, 8.678], [8.334, 3.197, 9.398], [0.425, 10.011, 12.943], [1.742, 6.793, 5.748], [4.315, 8.711, 10.822], [8.683, 5.002, 7.126], [8.844, 0.483, 11.357], [8.631, 3.707, 12.307], [3.089, 9.668, 13.455], [5.403, 3.307, 6.72], [3.148, 7.397, 7.924], [1.824, 9.548, 8.249], [3.17, 6.574, 6.52], [3.683, 3.306, 8.698], [4.172, 9.455, 9.315], [5.607, 9.047, 11.76], [8.299, 2.392, 13.212], [9.327, 6.571, 11.087], [3.353, 3.509, 10.25], [4.352, 7.111, 10.489], [0.199, 6.823, 6.27], [8.494, 9.266, 6.842], [4.538, 7.1, 5.791], [6.724, 8.22, 5.27], [3.296, 2.064, 11.005], [1.979, 3.225, 12.875], [7.877, 6.436, 6.904], [0.592, 8.653, 8.836], [1.895, 4.207, 10.483], [10.077, 9.801, 9.319], [9.033, 0.423, 9.767], [0.282, 7.209, 11.435], [6.591, 8.933, 13.082], [7.638, 0.006, 9.08], [7.894, 6.418, 11.84], [6.305, 8.51, 14.581], [3.407, 5.007, 6.771], [8.854, 4.558, 8.699], [1.113, 5.995, 12.223], [5.357, 8.448, 6.209], [8.06, 5.123, 12.873], [4.016, 9.436, 6.551], [3.326, 0.832, 13.318], [8.147, 7.855, 6.06], [7.968, 3.675, 6.44], [6.979, 1.038, 6.733], [7.304, 10.127, 7.553], [2.378, 1.705, 12.308], [5.237, 5.789, 10.186], [7.093, 0.004, 13.198], [4.506, 4.257, 7.687], [0.11, 7.644, 7.672], [5.345, 5.358, 8.6], [7.689, 7.808, 12.609], [3.329, 9.028, 7.999], [9.567, 7.525, 5.292], [6.842, 2.643, 7.068], [7.872, 3.445, 10.916], [9.673, 0.162, 13.737], [3.114, 9.105, 11.887], [8.444, 0.79, 12.89], [4.502, 4.491, 10.895], [5.028, 5.044, 14.63], [6.709, 6.068, 10.799], [1.193, 4.371, 11.938], [0.052, 8.592, 12.256], [1.083, 0.74, 12.025], [10.337, 3.573, 24.728], [3.169, 9.198, 19.294], [8.671, 5.312, 19.054], [10.335, 10.264, 23.202], [5.086, 9.145, 22.915], [6.893, 5.314, 21.044], [5.063, 6.786, 20.648], [5.085, 6.423, 22.716], [5.086, 3.894, 22.906], [6.833, 3.574, 24.725], [4.955, 0.312, 16.068], [8.585, 9.149, 22.909], [5.124, 1.477, 20.567], [6.835, 5.012, 23.196], [10.338, 6.38, 24.667], [10.333, 1.13, 24.679], [5.14, 2.836, 18.785], [1.584, 9.144, 22.911], [10.33, 5.24, 21.049], [3.242, 5.281, 21.021], [1.584, 7.671, 24.299], [3.453, 0.051, 20.964], [3.282, 4.155, 19.264], [8.586, 3.898, 22.913], [3.197, 7.774, 20.797], [1.44, 5.356, 19.026], [6.784, 2.659, 20.814], [6.866, 9.25, 19.3], [5.093, 1.172, 22.718], [8.585, 6.426, 22.713], [3.332, 8.82, 24.73], [6.839, 0.052, 21.048], [6.911, 7.795, 20.794], [3.514, 9.084, 17.302], [6.831, 4.21, 19.285], [1.585, 2.424, 24.304], [8.632, 6.695, 20.575], [5.085, 7.673, 24.302], [3.446, 2.599, 20.749], [1.675, 2.865, 19.055], [10.338, 5.01, 23.196], [3.336, 6.377, 24.671], [1.59, 6.421, 22.713], [10.334, 8.821, 24.726], [3.335, 10.258, 23.201], [10.342, 9.367, 19.34], [6.835, 6.38, 24.67], [6.836, 8.822, 24.728], [8.586, 1.178, 22.718], [1.674, 1.499, 20.59], [1.587, 3.891, 22.909], [10.305, 2.552, 20.701], [3.337, 3.571, 24.726], [3.336, 5.01, 23.196], [8.584, 7.676, 24.298], [5.087, 2.426, 24.3], [3.338, 1.129, 24.671], [8.491, 1.515, 20.706], [1.581, 1.171, 22.721], [1.437, 8.099, 18.962], [8.505, 0.276, 19.085], [6.836, 10.264, 23.203], [10.377, 3.981, 19.241], [10.321, 7.841, 20.856], [4.978, 6.896, 16.576], [8.586, 2.426, 24.305], [1.616, 0.128, 19.152], [5.051, 8.346, 19.335], [6.84, 1.131, 24.678], [5.089, 5.4, 19.209], [8.435, 2.746, 18.963], [1.488, 6.661, 20.586], [1.548, 9.624, 14.02], [8.111, 6.835, 16.405], [5.45, 0.413, 18.823], [8.664, 8.179, 18.989], [4.872, 2.854, 16.121], [5.07, 8.748, 16.195], [9.11, 1.453, 17.514], [2.1, 1.359, 16.437], [3.33, 4.612, 17.258], [1.947, 6.912, 16.427], [3.877, 8.854, 14.522], [5.413, 2.8, 13.379], [10.276, 0.032, 21.033], [6.713, 4.53, 17.226], [5.693, 1.579, 17.139], [6.609, 9.053, 17.261], [5.016, 4.933, 16.408], [10.239, 2.899, 17.268], [7.508, 1.526, 16.502], [10.173, 10.451, 17.295]]}, "structure_after_r2SCAN": {"cell_angstrom": [10.5, 10.5, 30.0], "elements": "O O O O O O Si Si O Si Si O Si Si O O O Si O O O O O Si O Si O O O O O O Si O O Si Si Si O Si O O O O Si O O O Si O O Si Si Si O Si O O O Si O Si O O O Si O O O Si O O O Hf O Hf O O Hf O O O O O Hf Hf O O O O O O Hf O Hf O O O O Hf O O O O O O Hf Hf Hf Hf O O Hf O O O Hf Hf O O O Hf O O O Hf Hf Hf O Hf O O O Hf Hf O O Hf O O O O O Hf O Rb O O O Ta Ta Rb O Rb O Rb O O Ta O Ta O O O", "tags": "01001011010111000000111110000110010111011001010100001110001000111111111121122112221212221211211211112221111212112222212221212222212112111211211111111111111111111111", "positions_angstrom": [[6.141, 8.973, 7.566], [10.193, 3.838, 11.872], [9.391, 1.949, 9.326], [10.166, 5.298, 6.52], [1.04, 7.69, 10.064], [6.963, 2.756, 8.678], [8.333, 3.195, 9.405], [0.435, 10.028, 12.94], [1.742, 6.793, 5.748], [4.322, 8.723, 10.815], [8.683, 5.002, 7.126], [8.871, 0.497, 11.353], [8.65, 3.742, 12.275], [3.121, 9.747, 13.406], [5.403, 3.307, 6.72], [3.148, 7.397, 7.924], [1.824, 9.548, 8.249], [3.17, 6.574, 6.52], [3.683, 3.306, 8.698], [4.172, 9.455, 9.315], [5.628, 9.093, 11.7], [8.376, 2.432, 13.202], [9.343, 6.611, 11.011], [3.351, 3.544, 10.245], [4.359, 7.119, 10.487], [0.199, 6.823, 6.27], [8.494, 9.266, 6.842], [4.538, 7.1, 5.791], [6.724, 8.22, 5.27], [3.246, 2.1, 10.979], [1.949, 3.282, 12.848], [7.877, 6.436, 6.904], [0.592, 8.653, 8.836], [1.918, 4.29, 10.456], [10.077, 9.801, 9.319], [9.037, 0.425, 9.772], [0.286, 7.239, 11.418], [6.626, 8.993, 13.009], [7.638, 0.006, 9.08], [7.917, 6.462, 11.785], [6.422, 8.561, 14.509], [3.407, 5.007, 6.771], [8.854, 4.558, 8.699], [1.094, 6.032, 12.226], [5.357, 8.448, 6.209], [8.108, 5.174, 12.817], [4.016, 9.436, 6.551], [3.307, 0.912, 13.29], [8.147, 7.855, 6.06], [7.968, 3.675, 6.44], [6.979, 1.038, 6.733], [7.304, 10.127, 7.553], [2.342, 1.76, 12.293], [5.246, 5.799, 10.189], [7.082, 0.083, 13.118], [4.506, 4.257, 7.687], [0.11, 7.644, 7.672], [5.345, 5.358, 8.6], [7.72, 7.884, 12.485], [3.329, 9.028, 7.999], [9.567, 7.525, 5.292], [6.842, 2.643, 7.068], [7.845, 3.438, 10.913], [9.668, 0.151, 13.732], [3.12, 9.158, 11.846], [8.465, 0.825, 12.882], [4.52, 4.497, 10.889], [5.157, 5.276, 14.439], [6.733, 6.08, 10.751], [1.185, 4.422, 11.898], [0.055, 8.616, 12.24], [1.059, 0.779, 12.025], [10.49, 3.896, 24.546], [3.333, 9.511, 19.152], [8.822, 5.621, 18.866], [10.489, 10.586, 23.02], [5.239, 9.468, 22.733], [7.048, 5.631, 20.846], [5.217, 7.072, 20.467], [5.238, 6.746, 22.534], [5.24, 4.216, 22.724], [6.987, 3.897, 24.543], [5.162, 0.542, 15.848], [8.739, 9.471, 22.727], [5.271, 1.795, 20.394], [6.989, 5.335, 23.014], [10.491, 6.702, 24.485], [10.487, 1.453, 24.497], [5.305, 3.112, 18.596], [1.738, 9.466, 22.728], [10.485, 5.565, 20.859], [3.402, 5.608, 20.83], [1.738, 7.994, 24.117], [3.617, 0.374, 20.788], [3.429, 4.463, 19.087], [8.74, 4.221, 22.731], [3.358, 8.098, 20.638], [1.599, 5.669, 18.846], [6.934, 2.974, 20.628], [7.023, 9.542, 19.156], [5.246, 1.495, 22.536], [8.739, 6.748, 22.531], [3.486, 9.142, 24.548], [6.986, 0.37, 20.855], [7.066, 8.107, 20.632], [3.643, 9.39, 17.139], [6.99, 4.508, 19.1], [1.739, 2.747, 24.122], [8.79, 7.006, 20.4], [5.238, 7.995, 24.12], [3.601, 2.924, 20.57], [1.824, 3.172, 18.878], [10.491, 5.333, 23.014], [3.489, 6.7, 24.489], [1.743, 6.743, 22.531], [10.487, 9.143, 24.544], [3.489, 10.58, 23.019], [10.504, 9.674, 19.182], [6.988, 6.703, 24.488], [6.989, 9.144, 24.546], [8.74, 1.501, 22.536], [1.827, 1.818, 20.421], [1.741, 4.214, 22.727], [10.459, 2.874, 20.521], [3.49, 3.894, 24.544], [3.49, 5.332, 23.014], [8.738, 7.998, 24.116], [5.24, 2.749, 24.118], [3.491, 1.452, 24.489], [8.646, 1.827, 20.531], [1.735, 1.494, 22.539], [1.601, 8.415, 18.797], [8.658, 0.59, 18.898], [6.989, 10.586, 23.021], [10.537, 4.299, 19.073], [10.479, 8.165, 20.686], [5.086, 7.124, 16.483], [8.739, 2.748, 24.123], [1.779, 0.441, 18.99], [5.21, 8.622, 19.15], [6.993, 1.454, 24.496], [5.243, 5.682, 19.018], [8.598, 3.05, 18.784], [1.649, 6.981, 20.412], [1.588, 9.634, 13.984], [8.334, 7.119, 16.301], [5.565, 0.686, 18.642], [8.822, 8.49, 18.826], [5.004, 3.094, 15.982], [5.211, 8.969, 16.112], [9.256, 1.77, 17.333], [2.27, 1.684, 16.362], [3.461, 4.874, 17.067], [2.064, 7.186, 16.299], [4.015, 8.983, 14.409], [5.44, 2.876, 13.333], [10.42, 0.36, 20.848], [6.861, 4.816, 17.029], [5.848, 1.806, 16.964], [6.777, 9.311, 17.108], [5.153, 5.17, 16.223], [10.379, 3.224, 17.071], [7.658, 1.805, 16.314], [10.335, 10.782, 17.116]]}, "run_times": ["melt and quench of 2 cells with the learned potential PET-MAD, 64 runs (164 atoms): 2,657 to 6,683 s each on 4 vCPUs (AMD EPYC, Intel Xeon).", "r²SCAN relaxation, 128 runs (164 atoms): 102 to 1,099 s each on 16 vCPUs (AMD EPYC, Intel Xeon).", "HSE06 single point, 4 runs (164 atoms): 450 to 1,037 s each on 16 vCPUs (AMD EPYC, Intel Xeon)."]}